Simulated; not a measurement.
{"formula": "RuPt2Au", "space_group": "R-3m", "property": "electric field gradients and quadrupole couplings", "method": {"name": "r²SCAN", "program": "dft", "known_error": "These runs use's own PAW data, which differ from the ground state's."}, "notes": ["The gradients are for atoms at rest. Vzz is the tensor's principal value of largest size. A coupling is the size of eQVzz/h, for the isotope's tabulated quadrupole moment Q (Stone, IAEA, INDC(NDS)-0833, 2021).", "Spin–orbit coupling is left out, which can move the gradients at and beside Pt and Au. In our tests it moved some heavy elements' by next to nothing, and Bi's in Bi₂Se₃ by over half.", "We haven't compared a gradient at Pt with measurement, so the known error doesn't cover it."], "caution": "Some of these results are doubtful; see the notes after them.", "values": {"sites": {"Ru": {"Vzz_1e21_V_per_m2": 0.8, "asymmetry": 0.0, "isotope": "101Ru", "quadrupole_coupling_size_MHz": 8.93, "highest_NQR_line_MHz": 2.68}, "Pt": {"Vzz_1e21_V_per_m2": 3.86, "asymmetry": 0.0}, "Au": {"Vzz_1e21_V_per_m2": 4.87, "asymmetry": 0.0, "Vzz_axis": "along c", "isotope": "197Au", "quadrupole_coupling_size_MHz": 64.4, "highest_NQR_line_MHz": 32.2}}}, "structure": {"cell": {"a": 2.779, "c": 27.6}, "sites": [["Ru", "3a", 0, 0, 0], ["Pt", "6c", 0, 0, 0.2551], ["Au", "3b", 0, 0, 0.5]], "relaxed_in": "r²SCAN", "starting_structure": "a calculated one from the Alexandria database"}, "ground_state": {"method": "r²SCAN", "program": "dft", "energy_above_hull_meV_per_atom": 81, "magnetic_order": "none"}, "notes_on_the_results": {"notes": ["By Löwdin's projections in the DFT code, Au's d orbitals hold 9.72 electrons, and dxy + dx²−y² − (dxz + dyz)/2 − dz² is +0.01, with z along the axis of Vzz. These counts move charge from anions to cations, so they compare only between sites with like neighbours, and to about 0.03 electron. A positive imbalance makes Vzz more positive, but uneven p orbitals, which aren't counted, often outweigh it.", "The gradient at Pt is what is left of large parts that cancel.", "The gradient at Au is less sure than the known error says. Those of linear gold(I) were 11 to 38% too small, and those of square-planar gold(III) up to 1.9 mm/s off, most of all where the measured one is near zero.", "At Ru and Pt, a coarser mesh of k-points may change the gradient by up to a quarter, or by 0.04 × 10²¹ V/m² where it is small."]}, "run_times": {"this_property": ["r²SCAN single point with electric field gradients (4 atoms, 16,000 k-points): 2.3 min on 4 vCPUs (Intel Xeon).", "r²SCAN single point with electric field gradients on a coarser k-mesh as a check (4 atoms, 6,912 k-points): 31 s on 4 vCPUs (Intel Xeon).", "r²SCAN single point (4 atoms, 3,456 k-points): 15 s on 4 vCPUs (AMD EPYC).", "Together these used 12 vCPU-minutes."]}}